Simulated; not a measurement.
{"formula": "SrMgPd2Zn2", "space_group": "P-3m1", "property": "relaxed structure and formation energy", "method": {"name": "r²SCAN", "program": "dft", "known_error": "On alloys and other crystals with few anions or none in our tests, it missed measured formation enthalpies by 0.05 eV per atom and volumes by 1.5% on average. Its competing phases and elements may have used any of our builds. Put on one zero, their energies agreed within 0.13 meV per atom in nine of ten, but about one magnetic run in fifty ended in another state."}, "notes": ["A learned potential took the relaxation's first steps, and DFT finished it. No distortion of lower symmetry was looked for, except any that an order of spins or orbitals brings, so the crystal may be unstable against one.", "The hull is built from a list of measured and predicted phases of these elements, in the same method. Most of those were relaxed by a learned potential and then loosely by DFT, which in a few left the potential's cell as it was.", "In our tests the cohesive energies of 22 transition metals missed by 0.4 eV per atom on average, and a compound carries its elements' errors in proportion.", "The states at the Fermi level are averaged over about 0.1 eV.", "Our list of phases has no other structure of this formula, so none was compared."], "structure": {"cell": {"a": 4.398, "c": 7.226}, "sites": [["Sr", "1a", 0, 0, 0], ["Mg", "1b", 0, 0, 0.5], ["Pd", "2d", "1/3", "2/3", 0.3231], ["Zn", "2d", "1/3", "2/3", 0.6874]], "relaxed_in": "r²SCAN", "before_relaxation": {"source": "a calculated one from the Alexandria database", "space_group": "P-3m1", "cell": {"a": 4.444, "c": 7.249}, "sites": [["Sr", "1a", 0, 0, 0], ["Mg", "1b", 0, 0, 0.5], ["Pd", "2d", "1/3", "2/3", 0.3199], ["Zn", "2d", "1/3", "2/3", 0.6901]]}}, "values": {"formation_energy_eV_per_atom": -0.549, "energy_above_hull_meV_per_atom": 17, "cohesive_energy_eV_per_atom": 2.99, "band_gap_eV": 0.0, "states_at_fermi_level_per_eV_per_atom": 0.39, "unenhanced_sommerfeld_coefficient_mJ_per_K2_per_mol_of_atoms": 0.93, "density_g_per_cm3": 6.25, "volume_Å3_per_atom": 20.17, "magnetic_order": "none", "dimensions_of_bonding": 3, "is_polar": false, "nearest_neighbours_Å": {"Pd–Zn": 2.54, "Mg–Pd": 2.84, "Sr–Zn": 3.4}, "neighbours": {"Sr": "6 Zn at 3.40 Å, 6 Pd at 3.45 Å and 2 Mg at 3.61 Å", "Mg": "6 Pd at 2.84 Å, 6 Zn at 2.88 Å and 2 Sr at 3.61 Å", "Pd": "4 Zn (3 at 2.54 and 1 at 2.63 Å), 3 Mg at 2.84 Å and 3 Sr at 3.45 Å", "Zn": "4 Pd (3 at 2.54 and 1 at 2.63 Å), 3 Mg at 2.88 Å and 3 Sr at 3.40 Å"}, "shortest_distances_of_other_pairs_Å": {"Pd–Pd": 3.6, "Zn–Zn": 3.71}, "lowest_mixture_of_other_formulas": [{"formula": "MgPd", "space_group": "Pm-3m", "share_of_atoms": 0.333, "formation_energy_eV_per_atom": -0.717, "structure_is_from": "the Materials Project"}, {"formula": "SrPdZn", "space_group": "P6_3/mmc", "share_of_atoms": 0.333, "formation_energy_eV_per_atom": -0.573, "structure_is_from": "Alexandria"}, {"formula": "SrZn5", "space_group": "Pnma", "share_of_atoms": 0.167, "formation_energy_eV_per_atom": -0.26, "structure_is_from": "the Materials Project"}, {"formula": "SrPd2Zn3", "space_group": "P6/mmm", "share_of_atoms": 0.167, "formation_energy_eV_per_atom": -0.558, "structure_is_from": "OQMD"}], "energy_above_that_mixture_meV_per_atom": 17}, "notes_on_the_results": {"notes": ["The formation energy is relative to fcc Sr (ferromagnetic in r²SCAN, unlike the real metal; the moments lower that metal by about 8 meV per Sr atom), hcp Mg, fcc Pd (ferromagnetic in r²SCAN, unlike the real metal; the moments lower that metal by about 10 meV per Pd atom) and hcp Zn.", "No lower state came from starting with parallel spins."]}, "run_times": {"relaxation_and_ground_state": ["The learned potential PET-MAD, first guess at the structure, which DFT may not use (6 atoms): 13 s on 4 vCPUs (AMD EPYC).", "r²SCAN single point, 5 runs (6 atoms): from 5 s (320 k-points, light settings) to 11 s (320 k-points, spin-polarised, light settings) on 4 vCPUs (AMD EPYC), summing to 42 s.", "r²SCAN relaxation (6 atoms, 450 k-points, 5 steps): 17 s on 4 vCPUs (AMD EPYC).", "r²SCAN single point with band energies (6 atoms, 450 k-points, bands at 237 k-points): 20 s on 4 vCPUs (AMD EPYC).", "Together these used 6.1 vCPU-minutes."]}}